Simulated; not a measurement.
{"material": "amorphous Hf₆₀Al₂₀Zr₁₄Si₆ oxynitride with 49% N", "nominal_atomic_percent": {"Al": 7.92, "Hf": 23.75, "N": 29.6, "O": 30.81, "Si": 2.38, "Zr": 5.54}, "how_its_cells_were_made": "The learned potential PET-MAD-S 1.6 cooled 6 melts of about 101 atoms (starting temperature 4200 to 4500 K) at 93 to 290 K/ps, with its pressure corrected to DFT's, to 45% of their starting temperature, and then to 300 K in a few ps. VASP, in r²SCAN+rVV10 without spin, then relaxed each glass's atoms and volume at 0 K. Springs kept the hot anions from pairing. So fast a quench leaves more disorder than a real glass has, and the composition may really crystallise or unmix.", "cell": "Number 6 of 6. One cell's values scatter about the glass's.", "atoms_in_the_cell": {"Al": 8, "Hf": 24, "N": 30, "O": 31, "Si": 2, "Zr": 6}, "structure": {"method": "A learned potential's quench, last relaxed in r²SCAN+rVV10 by our DFT code.", "cubic_cell_side_angstrom": 10.83, "positions_angstrom": {"Al": [[1.68, 2.87, 7.01], [9.67, 10.2, 10.61], [1.16, 10.67, 8.28], [9.54, 2.28, 6.18], [9.43, 1.48, 2.19], [5.29, 2.8, 2.14], [6.15, 9.78, 8.62], [0.63, 4.52, 5.25]], "Hf": [[5.33, 7.64, 0.73], [8.41, 3.94, 3.31], [6.5, 1.41, 4.95], [3.36, 8.75, 3.21], [7.01, 4.9, 0.54], [9.02, 7.57, 8.71], [8.52, 0.06, 7.62], [1.1, 0.9, 4.95], [5.96, 6.08, 3.5], [3.49, 5.24, 0.44], [6.25, 9.22, 3.96], [8.58, 8.02, 1.84], [6.13, 5.95, 8.35], [8.64, 4.01, 8.7], [3.97, 0.26, 6.29], [1.19, 8.05, 0.14], [1.42, 3.46, 2.07], [3.59, 6.52, 5.68], [1.61, 5.72, 8.64], [8.89, 6.76, 5.39], [1.44, 0.3, 1.9], [5.83, 2.2, 8.65], [10.35, 5.48, 0.31], [4.81, 10.8, 0.43]], "N": [[10.59, 0.49, 3.22], [1.38, 5.26, 1.09], [1.82, 4.73, 6.79], [6.95, 0.58, 8.88], [10.47, 3.98, 9.61], [7.36, 5.26, 4.8], [1.71, 10.27, 6.54], [4.88, 7.71, 4.52], [10.39, 7.2, 1.52], [2.8, 1.95, 5.85], [4.16, 1.52, 9.76], [1.52, 1.94, 0.38], [7.45, 10.43, 5.36], [10.12, 5.48, 4.34], [7.0, 6.83, 1.46], [1.81, 4.61, 3.79], [10.19, 10.61, 8.88], [5.36, 5.66, 10.3], [10.18, 8.35, 4.5], [5.47, 1.59, 6.68], [7.98, 2.78, 5.41], [2.13, 7.47, 4.59], [6.56, 4.14, 7.56], [2.84, 6.91, 10.03], [0.32, 2.76, 5.69], [5.2, 9.03, 9.99], [6.43, 4.24, 2.36], [0.07, 6.85, 9.58], [1.54, 1.75, 8.54], [5.24, 9.18, 2.12]], "O": [[7.59, 7.59, 3.89], [5.74, 1.36, 1.34], [8.08, 9.82, 2.62], [3.69, 3.56, 1.68], [2.13, 10.23, 3.75], [4.52, 5.01, 4.76], [2.12, 7.35, 7.36], [2.08, 7.92, 1.93], [7.76, 9.11, 8.16], [8.83, 4.81, 1.45], [9.44, 1.01, 0.47], [9.03, 4.7, 6.82], [3.09, 10.32, 1.23], [10.3, 3.05, 2.33], [9.93, 0.48, 5.98], [4.26, 6.41, 1.97], [4.58, 6.78, 7.49], [2.12, 1.89, 3.24], [7.98, 1.97, 3.02], [4.74, 9.64, 7.5], [1.97, 9.47, 9.36], [2.75, 3.98, 9.65], [4.82, 10.58, 4.6], [8.19, 5.88, 9.62], [7.25, 3.31, 9.99], [9.14, 2.14, 7.95], [10.1, 7.54, 7.0], [8.72, 8.72, 10.68], [7.61, 6.82, 7.3], [5.04, 2.34, 3.81], [0.34, 9.86, 0.68]], "Si": [[7.53, 4.25, 6.14], [2.64, 2.27, 9.85]], "Zr": [[3.51, 8.35, 8.67], [10.66, 1.97, 9.84], [0.9, 8.42, 5.94], [9.24, 10.13, 4.27], [0.85, 6.51, 3.12], [3.38, 3.3, 4.44]]}}, "density": {"method": "The volume that VASP's r²SCAN+rVV10 gave after the learned potential's quench.", "known_error": "It was 4% from the measured density (root mean square) in 45 oxide glasses and dense films.", "g_per_cm3": 7.87}, "thermal_conductivity": {"method": "Calculated by the harmonic theory of Allen and Feldman, in r²SCAN+rVV10 without spin, by our plane-wave PAW DFT code. That relaxed the cell's atoms again at its volume, to 0.003 eV/Å, and found its force constants by perturbation theory, at 500 eV and Γ. They were interpolated to 4×4×4 wavevectors, with the long-ranged forces of the Born charges. A mode's diffusivity sums its couplings to the others by the heat flux, and we gave that sum's delta function a Gaussian's standard deviation of 1.2 meV, which is four spacings of the lower half of the modes. The modes have Bose–Einstein statistics, and the structure is frozen at every temperature. Anharmonicity, the long free paths of sound waves, any electrons' heat and a film's interfaces are left out.", "known_error": "It usually reads low, and it failed its check on films. For about 55 bulk oxide glasses at room temperature, it gave a median 0.8 of the measured value, and 0.65 to 1.1 for eight in ten. About a quarter of those were measured as diffusivities, which we multiplied by our own heat capacities. For 19 oxide and nitride films the median was 0.8 too, but that range was 0.5 to 1.6, and it predicted the changes between one laboratory's films no better than assuming none. In–Zn and In–Ga–Zn oxides read 0.45 to 0.75, and no oxide of Hf or Zr could be checked. Other temperatures are nearly unchecked, and the cold values can be much lower still, as Si₃N₄'s was at 100 K.", "at_300_k_w_per_m_k": 0.769, "along_x_y_and_z_at_300_k_w_per_m_k": [0.749, 0.788, 0.771], "by_temperature_w_per_m_k": {"100 K": 0.367, "150 K": 0.509, "200 K": 0.621, "250 K": 0.706, "300 K": 0.769, "400 K": 0.85, "500 K": 0.897, "600 K": 0.925}}, "dielectric_response": {"method": "Perturbation theory in r²SCAN+rVV10 by our DFT code, on a shifted 2×2×2 mesh, with the ions' part from the harmonic modes at Γ. One soft mode can dominate that part in a cell.", "known_error": "These weren't themselves checked against measurements. In 356 oxide cells both constants were a median 2% above those of a method in VASP, whose static constant erred by about 25% against measured oxides. That one was 1.6 to 1.8 times too high for five of nine films with much La or Zr, and only 0.4 to 0.6 of the four highest measured constants, those of Nb₂O₅, SrTa₂O₆, LaLuO₃ and a bismuth borate.", "electronic_dielectric_constant": 5.46, "static_dielectric_constant": 22.9, "mean_born_charges_e": {"Al": 2.8, "Hf": 4.83, "N": -3.13, "O": -2.6, "Si": 3.38, "Zr": 4.88}}, "notes_on_the_results": {"remarks": ["1 of the 6 melts showed Bragg peaks at first, and ended amorphous only when cooled again, faster."]}, "run_times": ["r²SCAN+rVV10 relaxation, perturbation theory with a field and Allen–Feldman sums in our DFT code (101 atoms): 774 s on 16 vCPUs (AMD EPYC)."]}